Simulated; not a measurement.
{"formula": "BiInS3", "space_group": "P2_1/m", "property": "point defect", "of": {"defect": "interstitial Bi"}, "method": {"name": "HSE06 supercell at one k-point, with the atoms held where r²SCAN+rVV10 left them after a search in PBEsol, and corrected for its size", "program": "VASP 6.6.1, with our DFT code for the band gap and the permittivities, and pydefect 0.10.1 for the correction", "known_error": "This sort of defect wasn't checked systematically, but donors' levels deeper than 0.1 eV were 0.3 eV from measured ones on average, and anion vacancies' 0.5 eV."}, "notes": ["Charges from +3 to +1 were calculated, in a supercell of 50 atoms whose images lie 10.2 Å apart. There, at one mean-value k-point, away from Γ, VASP relaxed twelve defect structures with PBEsol, and then, with r²SCAN+rVV10, the best at each charge that the defect held. A relaxation stops, often at its first step in the second functional, once it is predicted to gain under 4 meV more in the first or 8 meV in the second, and that gain is counted. One that runs out of steps may have up to 50 meV left. The size correction (after Kumagai and Oba) uses a static permittivity of 14 to 48 by axis.", "Only its likeliest places were calculated, so a lower one may have been missed. Only the nearest neighbours are listed, so longer bonds may be left out.", "The remaining notes are on the crystal's structure and ground state.", "Without spin–orbit coupling, the gap in r²SCAN+rVV10 of a compound of Pb, Bi or Po can be far wider than the real one, as it is in PbTe and Bi₂Te₃.", "With spin–orbit coupling a gap in r²SCAN+rVV10 is usually too narrow, so it needn't be nearer the real one than the gap without."], "caution": "Some of these results are doubtful; see the notes after them.", "structure": {"cell": {"a": 6.535, "b": 3.887, "c": 9.791, "beta": 92.66}, "sites": [["Bi", "2e", 0.1092, 0.25, 0.3512], ["In", "2e", 0.7436, 0.25, 0.9946], ["S", "2e", 0.0713, 0.25, 0.851], ["S", "2e", 0.4269, 0.25, 0.1474], ["S", "2e", 0.748, 0.25, 0.4799]], "relaxed_in": "r²SCAN+rVV10", "starting_structure": "a calculated one from the Materials Project"}, "values": {"host_band_gap_eV": 1.97, "stable_charges": null, "transition_levels": [{"charges": "+3/+1", "above_valence_band_eV": 1.61, "below_conduction_band_eV": 0.36}, {"charges": "+1/0", "above_valence_band_eV": null, "below_conduction_band_eV": null}]}, "ground_state": {"method": "r²SCAN+rVV10", "program": "our DFT code", "energy_above_hull_meV_per_atom": 29, "magnetic_order": "none"}, "notes_on_the_results": {"notes": ["VASP then ran HSE06 on two of the defect's structures and on the perfect cell, with the atoms held. Those are the states that were stable in r²SCAN or might become so, and the hybrid hasn't tested any other charge. The valence-band top is the perfect cell's highest level, moved by r²SCAN's step from its k-point to the true top, and the gap of 2.0 eV is HSE06's by our DFT code. These values leave out spin–orbit coupling, which narrows the ground state's gap by 0.50 eV.", "The study in r²SCAN has these doubts. No charge more negative than +1 was calculated. The defect may rearrange again to take more carriers, so which of those are stable isn't known. The hybrid ran only on its structures, so a level beside a charge of 0 isn't settled here either.", "As the Fermi level rises through the gap, the defect's charge seems to go from +3 to +1, then 0. (+3/+1) lies 1.61 eV above the valence-band top and 0.36 eV below the conduction-band bottom. It takes more than one electron at once (negative U), and there the charge +2 lies 0.32 eV higher by a hydrogen-like estimate. (+1/0) is shallow: no supercell had that charge, and a hydrogen-like model with a calculated band mass of 0.32 free-electron masses binds it by under 0.01 eV. No negative state was found to be stable in the gap.", "Counting from the valence-band top, the study from r²SCAN+rVV10's energies, in the same gap, has (+3/+1) at 1.59 eV; (+1/0) shallow, under 0.01 eV from the conduction-band bottom by a hydrogen-like model. Not all of that study's levels are settled.", "At a charge of +3, it has 6 S at 2.73 to 2.85 Å. At a charge of +1, it has 6 S at 2.70 to 3.15 Å.", "No run was made at a charge of 0, so a deeper state there isn't ruled out. No run was made at a negative charge, since the search stops where PBEsol shows no level of the defect's own for more electrons, so such a state isn't ruled out. The search stops at a charge of +3, though the defect has more electrons to lose. So a level may be missing where the Fermi level is low.", "The remaining notes are on the crystal's structure and ground state.", "The crystal lies 29 meV per atom above another structure of this formula, one built by analogy with a form of InSbS₃, in space group Pnma."]}, "run_times": {"this_property": ["Our DFT code, r²SCAN single point, 2 runs (10 atoms): 7 s (36 k-points) and 39 s (150 k-points) on 4 vCPUs.", "Our DFT code, r²SCAN single point with band energies (10 atoms, 36 k-points, bands at 102 k-points): 7 s on 16 vCPUs (Intel Xeon).", "Our DFT code, r²SCAN single point with band energies, 4 runs (10 atoms): from 8 s (72 k-points, bands at 4 k-points) to 15 s (36 k-points, bands at 46 k-points) on 4 vCPUs (Intel Xeon), summing to 48 s.", "Our DFT code, HSE06 single point with band energies (10 atoms, 36 k-points, bands at 5 k-points): 73 s on 16 vCPUs (AMD EPYC).", "Our DFT code, r²SCAN DFPT Γ-point phonons, permittivity and Born charges with their ground state (10 atoms, 60 k-points, further k-points of its own for the field's response): 84 s on 4 vCPUs (AMD EPYC 9R45).", "pydefect, finite-size charge corrections, 17 runs: 2 to 3 s each on 4 vCPUs, summing to 40 s.", "Its runs, timed or not, include those on the perfect crystal, and the semilocal search for the defect's structures."]}}